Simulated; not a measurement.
{"material": "amorphous SiO₂/largely crystalline HfO₂ with an oxide layer of 75% Ra and 25% Dy", "family": "dipole layers between amorphous silica and largely crystalline hafnia", "design": {"dopant": "Ra", "codopant": "Dy", "share": 25}, "added_cations_1e14_per_cm2": {"Dy": 1.81, "Ra": 5.44}, "method": "Learned potentials made this structure. NEP89 quenched the two films, and PET-MAD relaxed them, and then, with every mass set to 25 u, melted the middle of the stack at 5000 K, held it at 3200 K for 4.5 ps, cooled it to 1400 K in 9 ps and then to 100 K, and relaxed it. r²SCAN in our DFT code at 500 eV (PAW, Γ point, dipole correction) then relaxed it for up to 12 steps, towards 0.12 eV/Å. Atoms tagged 0 stayed where the potentials put them, and those tagged 2 moved as one body. The undoped stacks' and crystalline oxides' values were calculated beforehand in our DFT code, with the same PAW files. A threshold shift is the vacuum step of a blank, which is the same stack with a layer of HfO₂, less this stack's. The learned potential is poor for open 4f shells, so it melted Y in place of Dy, and only the DFT relaxation tells the two apart. There Dy is trivalent, with its 4f electrons held in the core, so their levels are left out of the gap.", "check_against_measurements": "This method missed its check: for six elements, differences between mean shifts were 0.32 V off, where 0.25 was allowed and predicting no change gives 0.44. That supports a large change's direction, and not its size. The other quantities are unchecked. Measured with Dy alone, in other stacks: about −0.25 V from a 1 nm cap, of which an unknown share reached the interface (Van Elshocht et al., Journal of Vacuum Science and Technology B 27, 209, 2009). No measured shift was compared for Ra.", "limits": "There is no silicon channel, gate metal or fixed charge, and the layer was put at the interface by hand. The potentials have no explicit long-range electrostatics. PET-MAD's energies favour large dipoles more than r²SCAN's do, so it probably exaggerates differences between layers. The slab's free faces can set its gap. The melt's height is fixed by an assumed volume for each oxide, which the added thickness mostly repeats.", "note": "This is one small glass. Its step scatters from glass to glass by 0.6 to 1.2 V, depending on the layer, so only the mean of many is a prediction. A state's shares are as our DFT code divides it among the atoms, and another division would give other shares.", "caution": "Some of these results are doubtful; see the notes after them.", "zero_of_the_shifts": "The blank only adds HfO₂ to HfO₂, which should shift nothing, yet its vacuum step lies 0.26 ± 0.05 V from that of the stack with no layer, for an unknown cause. So the zero of these shifts is unsure by about that much, and those from the blank were mostly more negative than the measured ones.", "threshold_shift_of_all_cells_V": {"mean": -1.025, "standard_error": 0.08, "cells": 124, "mean_from_the_stack_with_no_layer": -0.768}, "r2SCAN": {"vacuum_step_hafnia_less_silica_eV": 1.356, "slab_gap_eV": 2.845, "highest_filled_state_shares": {"O": 0.95, "Si": 0.0, "Hf": 0.04, "Ra": 0.0, "Dy": 0.0}, "lowest_empty_state_shares": {"O": 0.67, "Si": 0.32, "Hf": 0.0, "Ra": 0.0, "Dy": 0.0}, "threshold_shift_V": -3.147, "largest_force_left_eV_per_angstrom": 0.066, "dopants": {"Dy": {"effective_coordination_number": 5.25, "oxygen_bond_angstrom": 2.23, "share_of_its_oxygens_on_Si": 0.18, "share_of_its_oxygens_on_Hf": 0.82}, "Ra": {"effective_coordination_number": 6.16, "oxygen_bond_angstrom": 2.842, "share_of_its_oxygens_on_Si": 0.41, "share_of_its_oxygens_on_Hf": 0.67}}, "Si_O_Si_bridges": 43, "oxygens_on_one_Si": 9, "O_O_bonds": 0}, "structure_from_the_learned_potentials": {"cell_angstrom": [10.5, 10.5, 30.0], "elements": "O O Si O Si O Si O O O O Si O Si O O Si O O O O O O Si O O O O Si O O O Si Si Si O O Si O O Si O Si O O Si Si O O Si O Si Si O Si Si O O O O O O O O O O O Si O O Si Si Hf O O Hf O Hf Hf O O O O O O Hf O Hf O O O O O Hf Hf O Hf Hf O O Hf Hf O O Hf Hf Hf O O Hf O Hf O O O O O O Hf Hf O O O Hf O Hf O O O O O O O O O O O O Hf O O O Hf Hf Ra O Dy Ra O O Dy O O Ra Ra Ra Ra O O O O", "tags": "11100011000100101010111111001111011110100100110001010000101110011011010122222211221222221121222212211121121121211122221212121121112111112112112111111111111111111", "positions_angstrom": [[7.319, 3.022, 10.526], [3.375, 5.775, 10.051], [3.121, 6.956, 13.762], [10.055, 2.446, 9.148], [4.059, 4.326, 6.198], [10.076, 6.903, 7.989], [2.55, 6.978, 10.809], [9.73, 1.566, 12.882], [9.13, 8.247, 6.111], [6.52, 6.773, 7.952], [8.006, 0.011, 6.043], [4.54, 9.321, 10.815], [5.602, 4.932, 6.132], [1.937, 6.441, 5.89], [1.208, 7.256, 9.938], [5.473, 0.71, 6.78], [5.809, 8.38, 13.344], [7.048, 4.171, 8.184], [7.135, 7.81, 12.554], [9.766, 10.467, 7.896], [9.198, 0.521, 10.438], [5.532, 8.38, 9.957], [5.512, 3.486, 12.473], [3.979, 1.667, 9.424], [5.44, 2.134, 8.879], [9.168, 6.32, 11.928], [3.003, 5.303, 5.352], [2.064, 6.485, 7.515], [10.417, 0.741, 11.64], [6.065, 9.135, 14.699], [1.396, 4.148, 9.333], [6.346, 4.606, 15.342], [3.913, 1.186, 6.624], [7.717, 6.822, 11.418], [6.813, 2.858, 9.032], [8.08, 4.124, 12.828], [4.757, 7.101, 13.411], [9.46, 9.825, 6.406], [6.747, 5.536, 11.148], [7.665, 1.368, 8.237], [1.809, 9.397, 6.147], [7.984, 7.606, 10.017], [6.841, 5.403, 7.129], [6.835, 9.361, 8.156], [0.614, 9.92, 12.104], [0.513, 3.143, 10.246], [6.793, 7.977, 9.011], [0.389, 10.054, 5.622], [3.007, 0.001, 5.914], [6.82, 4.016, 11.779], [3.948, 2.685, 5.905], [2.984, 4.43, 9.216], [1.074, 7.456, 8.35], [0.328, 6.162, 5.585], [9.141, 1.09, 8.912], [9.542, 6.713, 6.463], [1.181, 2.073, 14.788], [3.537, 4.511, 7.678], [5.114, 9.504, 12.319], [4.204, 0.36, 10.347], [2.566, 8.314, 14.38], [3.166, 1.264, 8.07], [1.465, 8.93, 7.71], [10.307, 4.08, 11.349], [3.209, 8.448, 10.841], [2.218, 7.992, 5.385], [9.86, 0.153, 15.137], [9.559, 4.838, 12.537], [8.254, 5.712, 6.349], [1.063, 1.82, 11.013], [6.946, 0.243, 7.286], [10.135, 1.626, 14.509], [9.839, 8.685, 24.211], [2.836, 2.188, 22.642], [8.085, 4.592, 24.638], [8.088, 0.778, 23.123], [9.834, 2.19, 22.639], [4.587, 0.778, 23.126], [8.27, 4.689, 15.252], [8.199, 1.033, 20.924], [2.836, 7.435, 22.626], [1.088, 9.83, 24.643], [8.433, 3.582, 20.183], [8.091, 9.834, 24.644], [9.838, 4.908, 22.823], [6.338, 8.686, 24.215], [6.336, 10.162, 22.834], [1.089, 6.023, 23.106], [4.794, 8.634, 20.406], [8.024, 6.168, 20.915], [4.584, 9.833, 24.648], [0.986, 1.004, 21.065], [9.843, 7.436, 22.623], [2.838, 3.441, 24.224], [6.337, 3.444, 24.219], [8.085, 2.148, 24.595], [2.759, 1.763, 20.446], [9.836, 3.442, 24.221], [9.839, 10.162, 22.827], [4.256, 6.139, 20.955], [4.728, 10.31, 19.062], [9.91, 7.292, 20.544], [4.589, 2.146, 24.599], [4.265, 2.623, 15.892], [6.619, 7.803, 20.442], [1.088, 0.777, 23.121], [2.838, 5.057, 19.94], [9.812, 1.222, 18.836], [1.087, 7.387, 24.582], [10.022, 2.348, 20.469], [1.088, 4.586, 24.639], [4.509, 3.015, 17.88], [0.336, 7.573, 16.427], [4.624, 0.971, 20.952], [6.338, 4.909, 22.818], [8.09, 7.393, 24.577], [6.333, 2.188, 22.639], [2.839, 4.906, 22.825], [2.919, 8.045, 20.582], [8.088, 6.026, 23.104], [3.233, 4.613, 17.961], [4.589, 4.59, 24.64], [4.209, 9.618, 17.298], [2.837, 8.684, 24.214], [10.493, 8.942, 19.665], [7.872, 5.077, 18.986], [1.083, 2.143, 24.596], [3.147, 1.596, 18.446], [6.704, 9.602, 19.215], [2.75, 6.979, 18.958], [6.339, 7.439, 22.625], [8.759, 9.267, 17.546], [4.07, 3.411, 20.16], [9.648, 6.316, 18.827], [1.228, 6.359, 20.973], [5.83, 1.495, 18.48], [4.591, 7.392, 24.577], [1.336, 3.446, 20.106], [9.093, 7.34, 17.122], [2.837, 10.16, 22.83], [10.113, 5.025, 14.012], [6.897, 6.883, 18.632], [4.588, 6.025, 23.104], [8.697, 10.088, 19.493], [3.234, 0.355, 14.391], [8.333, 8.68, 20.91], [4.634, 4.093, 14.366], [10.231, 8.264, 13.862], [9.076, 2.705, 15.195], [6.172, 4.08, 18.631], [6.366, 2.504, 20.428], [2.311, 6.554, 12.353], [3.09, 5.639, 14.716], [1.231, 9.93, 17.578], [7.364, 0.515, 16.154], [4.725, 7.126, 16.98], [1.105, 4.281, 16.431], [3.512, 3.084, 10.035], [8.26, 6.73, 15.413], [8.749, 4.738, 17.154], [2.746, 9.928, 19.834]]}, "structure_after_r2SCAN": {"cell_angstrom": [10.5, 10.5, 30.0], "elements": "O O Si O Si O Si O O O O Si O Si O O Si O O O O O O Si O O O O Si O O O Si Si Si O O Si O O Si O Si O O Si Si O O Si O Si Si O Si Si O O O O O O O O O O O Si O O Si Si Hf O O Hf O Hf Hf O O O O O O Hf O Hf O O O O O Hf Hf O Hf Hf O O Hf Hf O O Hf Hf Hf O O Hf O Hf O O O O O O Hf Hf O O O Hf O Hf O O O O O O O O O O O O Hf O O O Hf Hf Ra O Dy Ra O O Dy O O Ra Ra Ra Ra O O O O", "tags": "11100011000100101010111111001111011110100100110001010000101110011011010122222211221222221121222212211121121121211122221212121121112111112112112111111111111111111", "positions_angstrom": [[7.371, 2.971, 10.476], [3.372, 5.753, 10.032], [3.199, 6.724, 13.744], [10.055, 2.446, 9.148], [4.059, 4.326, 6.198], [10.076, 6.903, 7.989], [2.545, 6.949, 10.819], [9.886, 1.388, 12.855], [9.13, 8.247, 6.111], [6.52, 6.773, 7.952], [8.006, 0.011, 6.043], [4.543, 9.281, 10.816], [5.602, 4.932, 6.132], [1.937, 6.441, 5.89], [1.216, 7.21, 9.918], [5.473, 0.71, 6.78], [5.83, 8.295, 13.295], [7.048, 4.171, 8.184], [7.172, 7.743, 12.512], [9.766, 10.467, 7.896], [9.16, 0.49, 10.403], [5.514, 8.345, 9.917], [5.534, 3.355, 12.353], [3.994, 1.642, 9.432], [5.434, 2.142, 8.834], [9.205, 6.205, 11.849], [3.003, 5.303, 5.352], [2.064, 6.485, 7.515], [10.454, 0.565, 11.577], [6.067, 9.022, 14.665], [1.434, 4.046, 9.296], [6.302, 4.405, 15.069], [3.913, 1.186, 6.624], [7.754, 6.75, 11.392], [6.813, 2.845, 9.016], [8.131, 4.0, 12.746], [4.762, 7.044, 13.277], [9.46, 9.825, 6.406], [6.776, 5.467, 11.112], [7.665, 1.368, 8.237], [1.809, 9.397, 6.147], [7.985, 7.567, 9.99], [6.841, 5.403, 7.129], [6.835, 9.361, 8.156], [0.521, 9.645, 11.866], [0.578, 3.03, 10.245], [6.793, 7.977, 9.011], [0.389, 10.054, 5.622], [3.007, 0.001, 5.914], [6.845, 3.945, 11.738], [3.948, 2.685, 5.905], [3.002, 4.397, 9.23], [1.074, 7.456, 8.35], [0.328, 6.162, 5.585], [9.141, 1.09, 8.912], [9.542, 6.713, 6.463], [1.316, 1.952, 14.759], [3.537, 4.511, 7.678], [5.154, 9.455, 12.29], [4.247, 0.307, 10.281], [2.579, 7.942, 14.544], [3.166, 1.264, 8.07], [1.465, 8.93, 7.71], [10.436, 3.984, 11.357], [3.211, 8.411, 10.813], [2.218, 7.992, 5.385], [10.045, -0.035, 15.117], [9.609, 4.738, 12.491], [8.254, 5.712, 6.349], [1.103, 1.646, 10.898], [6.946, 0.243, 7.286], [10.299, 1.447, 14.492], [9.893, 8.094, 24.175], [2.889, 1.596, 22.606], [8.138, 4.0, 24.601], [8.141, 0.186, 23.086], [9.887, 1.599, 22.603], [4.64, 0.186, 23.089], [8.242, 4.428, 15.108], [8.261, 0.469, 20.915], [2.889, 6.844, 22.59], [1.141, 9.238, 24.607], [8.514, 3.003, 20.088], [8.144, 9.243, 24.607], [9.891, 4.317, 22.787], [6.391, 8.095, 24.179], [6.389, 9.571, 22.797], [1.142, 5.432, 23.069], [4.835, 8.023, 20.297], [8.052, 5.575, 20.881], [4.637, 9.242, 24.612], [1.038, 0.424, 21.03], [9.896, 6.845, 22.587], [2.891, 2.85, 24.188], [6.39, 2.853, 24.183], [8.138, 1.557, 24.558], [2.819, 1.161, 20.395], [9.889, 2.851, 24.185], [9.892, 9.571, 22.791], [4.283, 5.548, 20.917], [4.805, 9.742, 19.022], [9.974, 6.686, 20.512], [4.642, 1.555, 24.563], [4.623, 2.173, 15.896], [6.676, 7.256, 20.413], [1.141, 0.185, 23.085], [2.879, 4.473, 19.891], [9.853, 0.641, 18.819], [1.14, 6.796, 24.545], [10.092, 1.78, 20.434], [1.141, 3.994, 24.603], [4.582, 2.481, 17.898], [0.311, 6.922, 16.426], [4.69, 0.394, 20.925], [6.391, 4.318, 22.781], [8.143, 6.802, 24.54], [6.386, 1.597, 22.602], [2.892, 4.315, 22.789], [2.953, 7.472, 20.532], [8.141, 5.435, 23.067], [3.307, 4.064, 17.915], [4.642, 3.999, 24.603], [4.302, 9.068, 17.256], [2.89, 8.093, 24.177], [10.594, 8.342, 19.709], [7.916, 4.546, 18.97], [1.136, 1.552, 24.56], [3.257, 0.998, 18.396], [6.786, 9.067, 19.249], [2.766, 6.427, 18.912], [6.393, 6.848, 22.588], [8.85, 8.736, 17.565], [4.122, 2.828, 20.119], [9.712, 5.727, 18.797], [1.288, 5.757, 20.945], [5.92, 0.953, 18.484], [4.644, 6.801, 24.54], [1.393, 2.867, 20.073], [9.048, 6.804, 17.113], [2.89, 9.569, 22.794], [10.144, 4.908, 13.959], [6.987, 6.377, 18.598], [4.641, 5.434, 23.068], [8.786, 9.503, 19.516], [3.545, -0.12, 14.989], [8.408, 8.077, 20.902], [4.593, 3.616, 14.299], [10.335, 8.039, 13.896], [9.152, 2.494, 15.114], [6.218, 3.56, 18.628], [6.441, 1.937, 20.407], [2.301, 6.48, 12.338], [3.255, 5.319, 14.56], [1.261, 9.292, 17.57], [7.59, 0.238, 16.265], [4.81, 6.502, 16.965], [1.108, 4.222, 16.344], [3.552, 3.065, 10.048], [8.241, 6.448, 15.318], [8.612, 4.46, 17.031], [2.818, 9.366, 19.796]]}, "notes_on_the_results": {"known_limit": "Where our DFT code holds a lanthanide's 4f shell in the core, it uses pslibrary's PAW files with an added f projector. That projector was set by agreement with VASP, so a repeat in VASP isn't wholly independent. "}, "run_times": ["melt and quench of 2 cells with the learned potential PET-MAD, 64 runs (161 atoms): 2,037 to 5,938 s each on 4 vCPUs (AMD EPYC, Intel Xeon).", "r²SCAN relaxation in our DFT code, 127 runs (161 atoms): 320 to 2,757 s each on 16 vCPUs (AMD EPYC, Intel Xeon).", "HSE06 single point in our DFT code, 4 runs (161 atoms): 553 to 1,303 s each on 16 vCPUs (AMD EPYC, Intel Xeon)."]}